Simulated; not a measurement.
{"step": "ZrBr4* + AlH2* → AlH2Br* + ZrBr3*", "face": "D0₂₃-ZrAl₃(110)", "about": "Part of a network of reactions for the thermal atomic layer deposition of ZrAl3 on itself. The slab was cut from the crystal at rev-vdW-DF2's lattice (a = 4.007, c = 17.296 Å), and is 8.6 Å thick, with its lowest 57% of atoms held and Al outermost. In rev-vdW-DF2 it had the lowest surface energy of 26 endings of 5 low-index faces that aren't polar, each in its smallest cell, at chemical potentials midway between those of the film's equilibria with its two neighbouring solids. In rev-vdW-DF2's tests of this slab with Cl, CO and an adatom, a finer k-mesh than the energies' moved an energy of adsorption by up to 0.03 eV (1.9%), a wider cell (where the site was the same) by 0.01 eV (0.7%), and more held layers by 0.05 eV (3.6%), where the percentages are of those energies' mean size. The film is taken to be this form of the crystal, though it may grow in another, or be amorphous.", "method": "Plane-wave PAW DFT in our DFT code. rev-vdW-DF2 made the structures and vibrations, from starts that learned potentials proposed, and r²SCAN+rVV10, optB88-vdW and RPBE are single points on those structures. optB88-vdW is close kin to rev-vdW-DF2, so their agreement shows little, and RPBE has no dispersion, so it binds large fragments too weakly. A star marks what is adsorbed. Each fragment is alone in its cell on a clean face, where a film that grows is crowded and rough. Energies are electronic, with no zero-point energy unless they say so. The slab is Al66Zr18, with its lowest 48 atoms held, in a cell of 1.47 nm² by 25 Å, with a dipole correction. Its k-mesh is 2×2 shifted for structures and 3×3 shifted for energies, which are extrapolated from a Gaussian smearing of 0.2 eV. Each energy had a search for lower electronic states. rev-vdW-DF2's also tested for a magnet, and the other methods have spin only where it found one. Wavenumbers are with the slab held still, so by the reduced mass the stretch of a bond to one of its atoms is too low, by up to about half where that atom is much the lighter. Reactants and products are each at their lowest found, and apart, from runs that aren't among those timed here. For a metal complex that any cycle doses, a whole silane, H2, O2, O3 and N2O, that is only among the forms in which it lands from the gas. Atoms count as bonded within 1.22 times the sum of their covalent radii plus 0.1 Å, and hollows of different stacking aren't told apart.", "search": "The learned potential PET-MAD began 18 scans and 40 guesses with the bonds half made, and refined the lowest, which it also tried at 24 other places. Another learned potential climbed from 32 copies of the lowest tops. DFT tried 4 of the lowest paths, and a lower one may exist. Moves between sites and conformers are taken to be faster than the step. One calculator jumped between all these structures, which is the likely cause of any warning on its trajectory's energy.", "known_errors": ["Against 15 barriers of small molecules on Ru, Rh, Ir and NiAl, derived from measurements (three are those of functionals that match molecular beams, one of them RPBE), the mean absolute error was 0.41 eV (46% of the mean size) in rev-vdW-DF2, 0.50 (55%) in r²SCAN+rVV10, 0.35 (39%) in optB88-vdW and 0.16 (18%) in RPBE. On average rev-vdW-DF2 put the 7 from the gas 0.56 eV (77%) too low, the 5 splittings on the surface 0.29 eV (31%) too low and the 3 recombinations 0.28 eV (22%) too high. In rev-vdW-DF2, 29 differences between them of over 0.2 eV (0.87 on average) were 58% off, and 86% had the right sign. So rev-vdW-DF2 missed our pass mark (0.2 eV and 25%, with differences under 50% off and 85% right in sign). RPBE met it. Trends between faces are barely tested. No measured case had a halogen, a precursor or a large ligand, or was on Mo or a silicide.", "In all 26 whole reactions that were checked against tabulated enthalpies (of metal halides, carbonyls and RuO₄), all four methods put the way from the gaseous precursor to the film too far uphill, by a mean 1.6 to 1.9 eV a molecule (47% to 57% of the mean size). Their spread doesn't show this error, and how it's shared among the steps is unknown.", "A random 162 steps were searched again on PET-MAD alone, about three times as hard and from another seed. In rev-vdW-DF2 its top was over 0.1 eV lower (about 14% of a typical barrier) in 24, and that much higher in 11. Only 10 of the lower ones were converged saddles that lead to the products, and those were at most 0.5 eV lower.", "As a test of the program alone, VASP made r²SCAN+rVV10 single points on the same structures for 1099 steps of smaller fragments without spin. Its barriers differed from our DFT code's by a mean 0.004 eV (0.6% of their mean size), and by at most 0.03."], "outcome": "The top is a saddle that was converged on DFT's forces, with a negative curvature along its mode. DFT relaxations from its two sides gave the structures before and after it. Those could stop at 0.05 eV/Å, so either may be a shelf and no true minimum.", "top_above_the_reactants_eV": {"rev-vdW-DF2": 0.42, "r²SCAN+rVV10": 0.43, "optB88-vdW": 0.41, "RPBE": 0.42, "range": "0.02 eV, 5% of their mean size (0.02 eV without RPBE)"}, "reaction_energy_eV": {"rev-vdW-DF2": 0.23, "r²SCAN+rVV10": 0.25, "optB88-vdW": 0.21, "RPBE": 0.05, "range": "0.20 eV, 108% of their mean size (0.04 eV without RPBE)", "signs": "agree"}, "rates": {"about": "By transition-state theory, at kT/h over the highest in free energy of the top and the two sides, with no tunnelling, diffusion or count of equivalent paths. Where two fragments meet, a constant is per site, and is to be multiplied by both coverages. The adsorbate's atoms vibrate harmonically on a rigid slab, with imaginary modes and those under 50 cm⁻¹ raised to that, which understates the entropy of what is loosely bound.", "°C": [200, 300, 400], "forward": {"rev-vdW-DF2_zero_point_change_to_the_top_eV": 0.01, "rev-vdW-DF2_prefactor_over_the_top_at_300_°C_per_s": "2.1e+12", "log10_rate_constant_per_s": {"rev-vdW-DF2": [7.8, 8.5, 9.1], "r²SCAN+rVV10": [7.7, 8.5, 9.0], "optB88-vdW": [7.9, 8.6, 9.2], "RPBE": [7.8, 8.6, 9.1], "range": [0.2, 0.1, 0.2], "range_without_RPBE": [0.2, 0.1, 0.2]}}, "backward": {"rev-vdW-DF2_zero_point_change_to_the_top_eV": -0.02, "rev-vdW-DF2_prefactor_over_the_top_at_300_°C_per_s": "1.3e+12", "log10_rate_constant_per_s": {"rev-vdW-DF2": [10.3, 10.6, 10.8], "r²SCAN+rVV10": [10.4, 10.7, 10.9], "optB88-vdW": [10.2, 10.5, 10.8], "RPBE": [8.4, 9.0, 9.5], "range": [2.0, 1.7, 1.4], "range_without_RPBE": [0.2, 0.2, 0.1]}}}, "in_rev-vdW-DF2": {"apart": {"ZrBr4*": "Zr to 4 Al and 1 Zr; Br to 1 Al (×4)", "AlH2*": "Al to 3 Al and 1 Zr; H to 1 Al", "AlH2Br*": "Al to 2 Al and 1 Zr; H to 1 Al (×2)", "ZrBr3*": "Zr to 4 Al and 1 Zr; Br to 1 Al (×3)"}, "along_the_path": {"before": {"eV_against_the_top_on_the_structures_mesh": -0.14, "parting_Zr1–Br3_Å": 2.69, "forming_Br3–Al6_Å": 3.08, "bonded": "Zr to 4 Al and 1 Zr; Br to 1 Al (×4); Al to 3 Al and 1 Zr; H to 1 Al (×2)"}, "top": {"eV_against_the_top_on_the_structures_mesh": 0.0, "parting_Zr1–Br3_Å": 3.71, "forming_Br3–Al6_Å": 2.38, "bonded": "Zr to 4 Al and 1 Zr; Br to 1 Al (×3); Al to 3 Al and 1 Zr; H to 1 Al (×2)"}, "after": {"eV_against_the_top_on_the_structures_mesh": -0.06, "parting_Zr1–Br3_Å": 4.69, "forming_Br3–Al6_Å": 2.32, "bonded": "Zr to 4 Al and 1 Zr; Br to 1 Al (×3); Al to 4 Al and 1 Zr; H to 1 Al (×2)"}}, "at_the_top": {"bonds_to_the_slab_Å": {"Zr1–Zr(s)": [3.02], "Zr1–Al(s)": [3.06, 3.1, 3.17, 3.21], "Br2–Al(s)": [2.62], "Br4–Al(s)": [2.55], "Br5–Al(s)": [2.81], "Al6–Al(s)": [2.66, 2.71, 3.02], "Al6–Zr(s)": [2.81], "H7–Al(s)": [1.83], "H8–Al(s)": [1.78]}, "own_bonds_Å": {"Zr1–Br2": 2.64, "Zr1–Br4": 2.69, "Zr1–Br5": 2.59, "Br3–Al6": 2.38, "Al6–H7": 1.78, "Al6–H8": 1.76}, "bader_charge_e": -1.79, "bader_charges_e": {"Zr1": 1.36, "Br2": -0.68, "Br3": -0.76, "Br4": -0.69, "Br5": -0.64, "Al6": 1.3, "H7": -0.82, "H8": -0.85}, "work_function_eV": {"clean": 4.21, "with_it": 4.51}, "d_band_centre_of_the_bonded_atoms_when_clean_eV": 1.24, "largest_move_of_a_slab_atom_Å": 0.17, "wavenumbers_cm-1": "34i 31 37 41 53 69 73 80 91 99 103 122 174 189 193 239 241 344 548 602 913 1174 1209 1229", "structure_Å": "Zr1 0.00 0.00 1.57; Br2 -2.52 -0.02 2.38; Br3 -1.04 3.31 2.88; Br4 0.22 -2.50 2.56; Br5 2.37 0.52 2.50; Al6 -0.60 4.94 1.21; H7 -0.97 6.60 1.74; H8 1.15 4.86 1.45; Zr(s) 0.15 -0.31 -1.43; Al(s) 2.65 -0.73 0.00; Al(s) 0.71 -2.75 0.07; Al(s) -2.52 0.26 -0.22; Al(s) -0.49 2.34 -0.33; Zr(s) -1.08 4.85 -1.56; Al(s) -1.56 7.23 0.13; Al(s) 1.60 4.37 -0.20"}}, "run_times": ["a search for a fragment's poses with the learned potential PET-MAD (89 atoms): 825 s on 16 vCPUs (Intel Xeon).", "a search for a step's saddles with the learned potential PET-MAD (92 atoms): 2,129 s on 16 vCPUs (Intel Xeon).", "rev-vdW-DF2 search for a saddle and its ends in our DFT code, with the learned potential PET-MAD choosing the steps, 2 runs (92 atoms): 564 to 673 s each on 16 vCPUs (AMD EPYC, Intel Xeon).", "rev-vdW-DF2 relaxation of a slab in our DFT code (84 atoms): 34 s on 16 vCPUs (Intel Xeon).", "rev-vdW-DF2 single point on a slab in our DFT code, with a search for lower electronic states, 3 runs (84 to 92 atoms): 63 to 272 s each on 16 vCPUs (AMD EPYC, Intel Xeon).", "r²SCAN+rVV10 single point on a slab in our DFT code, with a search for lower electronic states, 2 runs (84 to 92 atoms): 99 to 104 s each on 16 vCPUs (AMD EPYC).", "optB88-vdW single point on a slab in our DFT code, with a search for lower electronic states, 2 runs (84 to 92 atoms): 40 to 56 s each on 16 vCPUs (AMD EPYC).", "RPBE single point on a slab in our DFT code, with a search for lower electronic states, 2 runs (84 to 92 atoms): 23 to 31 s each on 16 vCPUs (AMD EPYC).", "searches for saddles and their ends with a learned potential, and not DFT (92 atoms): 27 s on one shared H100.", "rev-vdW-DF2 force constants of an adsorbate by finite differences in our DFT code, 2 runs (92 atoms): 239 to 250 s each on 16 vCPUs (AMD EPYC)."]}